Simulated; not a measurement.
{"formula": "ZrPt9Al2", "space_group": "P4/mmm", "property": "relaxed structure and formation energy", "method": {"name": "r²SCAN", "program": "our DFT code", "known_error": "On alloys and other crystals with few anions or none in our tests, it missed measured formation enthalpies by 0.05 eV per atom and volumes by 1.5% on average. Its competing phases and elements may have used any of our builds. Put on one zero, their energies agreed within 0.13 meV per atom in nine of ten, but about one magnetic run in fifty ended in another state."}, "notes": ["A learned potential took the relaxation's first steps, and DFT finished it. No distortion of lower symmetry was looked for, except any that an order of spins or orbitals brings, so the crystal may be unstable against one.", "The values with spin–orbit coupling rest on a further run, with no atom moved. All the others leave it out. In our tests on six compounds, our DFT code and VASP differed by 0.01 eV per atom on average in the coupling's effect on the formation energy.", "The hull is built from a list of measured and predicted phases of these elements, in the same method. Most of those were relaxed by a learned potential and then loosely by DFT, which in a few left the potential's cell as it was.", "In our tests the cohesive energies of 22 transition metals missed by 0.4 eV per atom on average, and a compound carries its elements' errors in proportion.", "The states at the Fermi level are averaged over about 0.1 eV.", "A label such as Pt1 counts that element's sites, in the structure's order.", "The formation energy is relative to ω-Zr (lower in r²SCAN than its usual form), fcc Pt and fcc Al.", "Our list of phases has no other structure of this formula, so none was compared."], "values": {"formation_energy_eV_per_atom": -0.862, "energy_above_hull_meV_per_atom": 3, "cohesive_energy_eV_per_atom": 6.2, "band_gap_eV": 0.0, "states_at_fermi_level_per_eV_per_atom": 0.55, "unenhanced_sommerfeld_coefficient_mJ_per_K2_per_mol_of_atoms": 1.29, "density_g_per_cm3": 17.26, "volume_Å3_per_atom": 15.24, "magnetic_order": "none", "formation_energy_with_spin_orbit_eV_per_atom": -0.833, "band_gap_with_spin_orbit_eV": 0.0, "states_at_fermi_level_with_spin_orbit_per_eV_per_atom": 0.51, "dimensions_of_bonding": 3, "is_polar": false, "nearest_neighbours_Å": {"Pt–Al": 2.72, "Pt–Pt": 2.75, "Zr–Pt": 2.79}, "neighbours": {"Zr": "12 Pt (4 at 2.79 and 8 at 2.83 Å) [cuboctahedron]", "Pt1": "4 Zr at 2.79 Å and 8 Pt at 2.83 Å [cuboctahedron]", "Pt2": "4 Al at 2.72 Å and 8 Pt (4 at 2.75 and 4 at 2.79 Å) [cuboctahedron]", "Pt3": "8 Pt (4 at 2.75 and 4 at 2.76 Å) and 4 Al at 2.79 Å [cuboctahedron]", "Pt4": "8 Pt (2 at 2.76, 4 at 2.79 and 2 at 2.83 Å), 2 Al at 2.78 Å and 2 Zr at 2.83 Å [cuboctahedron]", "Al": "12 Pt (4 at 2.72, 4 at 2.78 and 4 at 2.79 Å) [cuboctahedron]"}, "shortest_distances_of_other_pairs_Å": {"Al–Al": 3.75, "Zr–Zr": 3.95, "Zr–Al": 4.0}, "lowest_mixture_of_other_formulas": [{"formula": "ZrPt6Al", "space_group": "P4/mmm", "share_of_atoms": 0.667, "formation_energy_eV_per_atom": -0.929, "structure_is_from": "Alexandria"}, {"formula": "Pt3Al", "space_group": "P4/mbm", "share_of_atoms": 0.333, "formation_energy_eV_per_atom": -0.736, "structure_is_from": "the Materials Project"}], "energy_above_that_mixture_meV_per_atom": 3}, "structure": {"cell": {"a": 3.945, "c": 11.753}, "sites": [["Zr", "1a", 0, 0, 0], ["Pt", "1c", 0.5, 0.5, 0], ["Pt", "2e", 0, 0.5, 0.5], ["Pt", "2h", 0.5, 0.5, 0.3368], ["Pt", "4i", 0, 0.5, 0.173], ["Al", "2g", 0, 0, 0.3403]], "relaxed_in": "r²SCAN", "before_relaxation": {"source": "a calculated one from the Alexandria database", "space_group": "P4/mmm", "cell": {"a": 3.976, "c": 11.838}, "sites": [["Zr", "1a", 0, 0, 0], ["Pt", "1c", 0.5, 0.5, 0], ["Pt", "2e", 0, 0.5, 0.5], ["Pt", "2h", 0.5, 0.5, 0.3369], ["Pt", "4i", 0, 0.5, 0.173], ["Al", "2g", 0, 0, 0.3396]]}}, "notes_on_the_results": {"notes": ["The relaxed crystal is itself among the listed phases, one from Alexandria.", "No lower state came from starting with parallel spins."]}, "run_times": {"relaxation_and_ground_state": ["The learned potential PET-MAD, first guess at the structure, which DFT may not use (12 atoms): 12 s on 4 vCPUs (AMD EPYC).", "Our DFT code, r²SCAN single point, 5 runs (12 atoms): from 7 s (243 k-points, light settings) to 18 s (486 k-points) on 4 vCPUs (AMD EPYC), summing to 65 s.", "Our DFT code, r²SCAN relaxation (12 atoms, 196 k-points, 5 steps): 8 s on 16 vCPUs (AMD EPYC).", "Our DFT code, r²SCAN single point with band energies (12 atoms, 256 k-points, bands at 126 k-points): 12 s on 16 vCPUs (AMD EPYC).", "Our DFT code, r²SCAN single point with density of states (12 atoms, 128 k-points, 1,024-point k-mesh for the density of states): 13 s on 16 vCPUs (AMD EPYC).", "Our DFT code, r²SCAN+SOC single point with density of states (12 atoms, 128 k-points, 1,024-point k-mesh for the density of states): 29 s on 16 vCPUs (AMD EPYC).", "Together these used 22 vCPU-minutes."]}}